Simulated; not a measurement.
{"material": "amorphous Sn₆₂Ga₂₀Hf₁₀Si₈ oxide", "nominal_atomic_percent": {"Ga": 6.9, "Hf": 3.45, "O": 65.52, "Si": 2.76, "Sn": 21.38}, "how_its_cells_were_made": "The learned potential PET-MAD-S 1.6 cooled 6 melts of about 100 atoms (starting temperature 3200 to 3800 K) at 70 to 84 K/ps, with its pressure corrected to DFT's, to 45% of their starting temperature, and then to 300 K in a few ps. VASP, in r²SCAN+rVV10 without spin, then relaxed each glass's atoms and volume at 0 K. Springs kept the hot anions from pairing. So fast a quench leaves more disorder than a real glass has, and the composition may really crystallise or unmix.", "cell": "Number 5 of 6. One cell's values scatter about the glass's.", "atoms_in_the_cell": {"Ga": 6, "Hf": 3, "O": 63, "Si": 3, "Sn": 21}, "structure": {"method": "A learned potential's quench, last relaxed in r²SCAN+rVV10 by our DFT code.", "cubic_cell_side_angstrom": 10.662, "positions_angstrom": {"Ga": [[6.17, 0.34, 1.64], [2.34, 3.46, 10.03], [3.49, 1.37, 5.19], [7.78, 2.71, 5.54], [9.21, 10.18, 2.11], [9.61, 4.03, 10.36]], "Hf": [[9.2, 10.09, 7.04], [4.49, 5.69, 8.61], [7.04, 8.31, 8.68]], "O": [[9.89, 6.45, 3.36], [9.2, 2.62, 1.31], [10.35, 1.08, 7.1], [8.23, 10.22, 8.8], [2.05, 1.33, 1.09], [5.07, 8.46, 5.23], [5.18, 10.37, 0.05], [0.06, 7.3, 10.03], [10.23, 4.79, 8.69], [10.39, 9.17, 5.47], [2.84, 4.92, 9.09], [0.29, 9.7, 8.37], [4.75, 7.69, 9.24], [8.01, 0.89, 5.83], [10.59, 0.59, 3.05], [5.27, 5.14, 10.57], [5.04, 0.37, 5.46], [8.12, 3.43, 7.19], [7.4, 7.49, 10.42], [1.93, 0.65, 5.89], [4.68, 7.55, 1.51], [1.43, 6.64, 7.31], [0.32, 3.54, 5.94], [2.6, 0.87, 3.61], [9.4, 2.44, 9.34], [7.67, 9.04, 5.99], [2.68, 8.9, 6.87], [8.79, 3.55, 4.2], [7.69, 0.89, 3.0], [10.45, 8.74, 1.57], [2.36, 9.55, 9.97], [6.05, 4.65, 5.42], [6.31, 2.55, 4.27], [7.76, 10.29, 0.84], [6.48, 6.83, 7.51], [6.8, 1.91, 8.92], [6.63, 2.13, 0.9], [10.21, 0.33, 0.34], [7.73, 4.35, 9.7], [2.31, 8.66, 4.19], [0.68, 3.6, 0.27], [8.96, 8.04, 7.91], [4.37, 4.04, 3.24], [5.8, 9.94, 8.14], [6.66, 4.48, 2.01], [3.62, 0.62, 7.85], [3.03, 4.04, 1.18], [9.6, 6.21, 5.96], [3.25, 9.75, 1.88], [4.05, 6.27, 6.65], [1.81, 6.54, 1.71], [0.89, 3.8, 3.07], [7.14, 6.87, 4.23], [3.91, 6.56, 3.98], [4.09, 2.48, 10.09], [3.94, 3.03, 5.57], [5.71, 9.8, 3.03], [1.64, 5.68, 4.6], [1.5, 2.32, 8.62], [4.56, 1.49, 2.07], [5.64, 4.1, 8.06], [8.47, 9.22, 3.49], [9.13, 5.44, 0.87]], "Si": [[5.1, 3.64, 4.64], [7.05, 3.52, 8.45], [3.15, 0.7, 2.07]], "Sn": [[2.47, 7.14, 5.74], [1.07, 10.23, 4.4], [10.45, 4.83, 4.59], [8.86, 7.68, 4.73], [8.41, 0.98, 10.19], [7.09, 5.72, 0.47], [5.8, 6.57, 5.62], [0.47, 2.28, 1.81], [3.97, 8.7, 0.09], [10.42, 3.01, 7.68], [4.92, 3.43, 1.11], [4.45, 9.62, 6.77], [10.55, 6.73, 1.44], [1.61, 0.43, 7.87], [7.7, 2.87, 2.61], [2.64, 5.15, 2.87], [0.43, 9.27, 10.33], [5.04, 1.0, 9.19], [4.21, 8.41, 3.24], [6.96, 10.34, 4.54], [10.33, 6.64, 7.98]]}}, "density": {"method": "The volume that VASP's r²SCAN+rVV10 gave after the learned potential's quench.", "known_error": "It was 4% from the measured density (root mean square) in 45 oxide glasses and dense films.", "g_per_cm3": 6.22}, "thermal_conductivity": {"method": "Calculated by the harmonic theory of Allen and Feldman, in r²SCAN+rVV10 without spin, by our plane-wave PAW DFT code. That relaxed the cell's atoms again at its volume, to 0.003 eV/Å, and found its force constants by perturbation theory, at 500 eV and Γ. They were interpolated to 4×4×4 wavevectors, with the long-ranged forces of the Born charges. A mode's diffusivity sums its couplings to the others by the heat flux, and we gave that sum's delta function a Gaussian's standard deviation of 1.2 meV, which is four spacings of the lower half of the modes. The modes have Bose–Einstein statistics, and the structure is frozen at every temperature. Anharmonicity, the long free paths of sound waves, any electrons' heat and a film's interfaces are left out.", "known_error": "It usually reads low, and it failed its check on films. For about 55 bulk oxide glasses at room temperature, it gave a median 0.8 of the measured value, and 0.65 to 1.1 for eight in ten. About a quarter of those were measured as diffusivities, which we multiplied by our own heat capacities. For 19 oxide and nitride films the median was 0.8 too, but that range was 0.5 to 1.6, and it predicted the changes between one laboratory's films no better than assuming none. In–Zn and In–Ga–Zn oxides read 0.45 to 0.75, and no oxide of Hf or Zr could be checked. Other temperatures are nearly unchecked, and the cold values can be much lower still, as Si₃N₄'s was at 100 K.", "at_300_k_w_per_m_k": 0.739, "along_x_y_and_z_at_300_k_w_per_m_k": [0.765, 0.713, 0.74], "by_temperature_w_per_m_k": {"100 K": 0.401, "150 K": 0.535, "200 K": 0.628, "250 K": 0.693, "300 K": 0.739, "400 K": 0.797, "500 K": 0.829, "600 K": 0.848}}, "dielectric_response": {"method": "Perturbation theory in r²SCAN+rVV10 by our DFT code, on a shifted 2×2×2 mesh, with the ions' part from the harmonic modes at Γ. One soft mode can dominate that part in a cell.", "known_error": "These weren't themselves checked against measurements. In 356 oxide cells both constants were a median 2% above those of a method in VASP, whose static constant erred by about 25% against measured oxides. That one was 1.6 to 1.8 times too high for five of nine films with much La or Zr, and only 0.4 to 0.6 of the four highest measured constants, those of Nb₂O₅, SrTa₂O₆, LaLuO₃ and a bismuth borate.", "electronic_dielectric_constant": 3.97, "static_dielectric_constant": 15.7, "mean_born_charges_e": {"Ga": 3.18, "Hf": 4.79, "O": -2.05, "Si": 3.34, "Sn": 4.07}}, "run_times": ["r²SCAN+rVV10 relaxation, perturbation theory with a field and Allen–Feldman sums in our DFT code (96 atoms): 558 s on 16 vCPUs (AMD EPYC)."]}